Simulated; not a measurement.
{"formula": "RhSb3", "space_group": "Im-3", "property": "relaxed structure and ground state", "method": {"name": "LDA", "program": "dft", "in_general": "The crystal is relaxed with density functional theory in a plane-wave PAW code, using LDA, the local density approximation, with spin. DFT starts from a learned potential's guess (PET-MAD or PET-OMat) where that lies near the starting structure, and from the starting structure too where the guess goes far. A few collinear magnetic orders are tried wherever a moment survives, and the relaxation keeps the starting symmetry unless such an order lowers it. All this is at 0 K, for perfectly ordered crystals, without zero-point energy, spin–orbit coupling, a Hubbard U or long-range dispersion forces.", "caveats": ["Its PAW files were made for PBE, and in tests two programs' LDA formation energies typically differed by 0.01 eV per atom, and by 0.02 in oxides."]}, "values": {"volume_Å3_per_atom": 24.21, "density_g_per_cm3": 8.03, "formation_energy_eV_per_atom": -0.411, "band_gap_eV": 0.0, "magnetic_order": "none"}, "structure": {"cell": {"a": 9.184}, "sites": [["Rh", "8c", 0.25, 0.25, 0.25], ["Sb", "24g", 0, 0.155, 0.3394]], "relaxed_in": "LDA", "starting_structure": "a measured one from the Crystallography Open Database", "before_relaxation": {"space_group": "Im-3", "cell": {"a": 9.232}, "sites": [["Rh", "8c", 0.25, 0.25, 0.25], ["Sb", "24g", 0, 0.1517, 0.342]]}}, "measured": ["Measured at an unlisted temperature: a = 9.232 Å (Acta Chemica Scandinavica A 28, 99, 1974; COD 9015265). The relaxed volume is 1.6% smaller. In the measured cell, the relaxed fractional coordinates put every atom within 0.04 Å of its measured place."], "notes_on_the_results": {"notes": ["Relaxed RhSb₃: space group Im-3, 16 atoms in the primitive cell, 24.21 Å³ per atom, 8.03 g/cm³", "Neighbours: Rh has 6 Sb at 2.59 Å [octahedron, angles 85 to 95°]. Sb has 2 Rh at 2.59 Å and 2 Sb at 2.85 and 2.95 Å.", "Formation energy: −0.411 eV per atom, from fcc Rh (space group Fm-3m) and rhombohedral Sb (space group R-3m).", "Magnetism: no moments survive from a start with parallel spins.", "Band gap (LDA): none, or under 0.05 eV, as the valence and conduction bands touch or nearly do. The density of states at the Fermi level, averaged over about 0.1 eV, is under 0.02 per eV per atom."]}, "run_times": {"this_calculation": ["LDA single point, 4 runs (16 atoms): from 7 s (5×5×5 k-mesh, light settings) to 26 s (256 k-points) on 4 vCPUs, summing to 68 s.", "LDA relaxation (16 atoms, 5×5×5 k-mesh, 5 steps): 21 s on 16 vCPUs (Intel Xeon).", "LDA single point with band energies, 2 runs (16 atoms, 5×5×5 k-mesh): 20 s (bands at 2 k-points) and 59 s (bands at 43 k-points) on 4 vCPUs (Intel Xeon).", "LDA single point with band energies (16 atoms, 5×5×5 k-mesh, bands at 133 k-points): 20 s on 16 vCPUs (AMD EPYC).", "Together these used 21 vCPU-minutes."]}}